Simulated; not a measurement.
{"formula": "NbBr2Cl2", "space_group": "Immm", "property": "spin–orbit splittings at the band edges", "method": {"name": "r²SCAN with spin–orbit coupling", "program": "dft", "known_error": "In our tests on 11 semiconductors with no atom heavier than tellurium, r²SCAN's split-off energies were typically 5% under the measured ones (in Carrier and Wei, arXiv:cond-mat/0403409), while its gaps are usually too narrow, and its spin splittings have had only one test against measurement (Sakano et al., arXiv:1205.3005)."}, "notes": ["The bands, and so the gap, were made self-consistent with spin–orbit coupling, with no atom moved.", "The crystal has an inversion, which with time reversal keeps every level twofold, so no band's spins are split.", "Coordinates of k are in the reciprocal axes of the conventional cell.", "The remaining notes are on the crystal's structure and ground state.", "The gap of a halide in r²SCAN+rVV10 is typically 25 to 35% too narrow, by our tests."], "structure": {"cell": {"a": 7.076, "b": 8.091, "c": 9.304}, "sites": [["Nb", "4e", 0.2158, 0, 0], ["Br", "4i", 0, 0, 0.2216], ["Br", "4j", 0.5, 0, 0.1925], ["Cl", "8n", 0.2407, 0.2849, 0]], "relaxed_in": "r²SCAN+rVV10", "starting_structure": "a calculated one from the Open Quantum Materials Database"}, "values": {"r²SCAN_gap_without_the_coupling_eV": 1.26, "r²SCAN_gap_with_the_coupling_eV": 1.25, "valence_top_at": "near k = (0.13, 0, 0.5)", "conduction_bottom_at": "Γ", "valence_spin_splitting_meV": 0, "valence_spin_splitting_coefficient_α_eV_Å": 0, "conduction_spin_splitting_meV": 0, "conduction_spin_splitting_coefficient_α_eV_Å": 0}, "ground_state": {"method": "r²SCAN+rVV10", "program": "dft", "energy_above_hull_meV_per_atom": 0, "magnetic_order": "none"}, "notes_on_the_results": {"notes": ["Without the coupling, neither edge is a threefold level that lies clear of the other bands, so no split-off energy is given.", "The remaining notes are on the crystal's structure and ground state.", "The crystal's relaxation began in space group C2/m with 10 atoms in the primitive cell, and ended within 0.03 Å of the higher symmetry of space group Immm."]}, "run_times": {"this_property": ["r²SCAN single point, 2 runs (10 atoms): 5 s (45 k-points) and 12 s (144 k-points) on 4 vCPUs (Intel Xeon).", "r²SCAN single point with band energies, 2 runs (10 atoms, 45 k-points): 8 s (bands at 31 k-points) and 11 s (bands at 69 k-points) on 4 vCPUs (Intel Xeon).", "r²SCAN+SOC single point with band energies (10 atoms, 45 k-points, with a search for the band edges over many further k-points): 14 s on 16 vCPUs (AMD EPYC).", "Together these used 6.1 vCPU-minutes."]}}